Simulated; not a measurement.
{"formula": "C22H24Eu2O16", "space_group": "P-1", "property": "magnetic ordering temperature, exchange couplings and magnons", "method": {"name": "r²SCAN+U (U = 5.4 eV on Eu) linear response, with a classical Monte Carlo", "program": "The DFT code and UppASD 6.0.2", "known_error": "Our tests had too few crystals with such spins to give its error."}, "notes": ["These values belong to the calculated collinear order, which may well not be the real one, and another order would have others.", "The spins are turned slightly, with all the electrons free to relax, and the energy is mapped on E = −Σ J e·e over pairs of unit vectors, so a positive J favours parallel spins.", "The response is on a k-mesh of 40 points, with 652 empty bands and a smearing of 0.05 eV.", "The Curie–Weiss temperature is much rougher than an ordering temperature, and can have the wrong sign where couplings compete.", "With the same couplings, quantum spins S would have mean-field and Curie–Weiss temperatures (S + 1)/S times as large as these classical ones.", "The model leaves out the spins' dipolar energy, which matters where they order at a few kelvin.", "With a U the couplings and magnons may still be too strong. Classical spins order too low, which can hide that in the temperature.", "The remaining notes are on the crystal's structure and ground state.", "r²SCAN puts Eu's filled 4f levels too high, which narrows the gap of a compound of divalent Eu or closes it, and its volume can be 5% too small. It also binds trivalent Eu too weakly, by about 0.6 eV for each Eu atom beyond its usual error, in our test against measurement.", "Beside the open 4f shell of trivalent Ce, Eu or Yb, the gap in r²SCAN+rVV10 usually opens at the 4f levels, and was 4 to 8 times too narrow in our tests on five oxides.", "r²SCAN+rVV10 can choose the wrong magnetic order, or give one to a crystal that really has none."], "caution": "Some of these results are doubtful; see the notes after them.", "values": {"curie_temperature_K": null}, "structure": {"cell": {"a": 6.777, "b": 9.858, "c": 10.57, "alpha": 90.91, "beta": 110.65, "gamma": 108.13}, "sites": [["Eu", "2i", 0.246, 0.4091, 0.0802], ["H", "2i", -0.0061, 0.6499, 0.6756], ["H", "2i", 0.1204, 0.8825, 1.0114], ["H", "2i", 0.1175, 0.8672, 0.3467], ["H", "2i", 0.1411, 0.4143, 0.5838], ["H", "2i", 0.1346, 0.6041, 0.4301], ["H", "2i", 0.2373, 0.7662, 0.0447], ["H", "2i", 0.187, 0.8421, 0.5895], ["H", "2i", 0.2721, 0.6726, 0.6849], ["H", "2i", 0.0915, 0.1436, 0.87], ["H", "2i", 0.3306, 0.252, 0.8752], ["H", "2i", 0.4272, 0.3257, 0.4531], ["H", "2i", 0.3847, 0.0576, 0.7655], ["C", "2i", 0.0219, 0.472, 0.569], ["C", "2i", 0.1172, 0.5964, 0.6869], ["C", "2i", 0.2333, 0.1134, 0.2385], ["C", "2i", 0.1748, 0.5451, 0.8238], ["C", "2i", 0.2, 0.9618, 0.4236], ["C", "2i", 0.2679, 0.0979, 0.3846], ["C", "2i", 0.2406, 0.9477, 0.56], ["C", "2i", 0.3747, 0.2197, 0.4829], ["C", "2i", 0.3501, 0.0687, 0.6586], ["C", "2i", 0.4169, 0.2053, 0.6201], ["C", "2i", 0.4658, 0.6643, 0.2762], ["O", "2i", 0.1206, 0.0053, 0.1489], ["O", "2i", 0.0295, 0.5046, 0.8782], ["O", "2i", 0.116, 0.7892, -0.0245], ["O", "2i", 0.1956, 0.2442, 0.8928], ["O", "2i", 0.3257, 0.2378, 0.214], ["O", "2i", 0.3667, 0.5376, 0.8859], ["O", "2i", 0.4171, 0.6784, 0.1492], ["O", "2i", 0.4175, 0.541, 0.3116]], "relaxed_in": "r²SCAN+rVV10", "starting_structure": "a measured one from the Crystallography Open Database"}, "ground_state": {"method": "r²SCAN+rVV10", "program": "dft", "energy_above_hull_meV_per_atom": 112, "magnetic_order": "ferromagnetic", "kind_of_order_is_decided_in_this_method": false}, "notes_on_the_results": {"notes": ["None of the figures below is given as a value, since its Eu has the moment of the trivalent ion, whose real orbital moment cancels its spin, so that the real crystal may lack the model's spins on Eu.", "In this calculation it is an insulator. Its spins are Eu 6.00 μB, with what they induce around them.", "The chief couplings in meV, each with the first atom's number of such neighbours: Eu–Eu +0.10 (1 at 4.13 Å), +0.14 (1 at 4.28 Å), −0.02 (2 at 6.78 Å).", "All of one atom's couplings add up to: Eu +0.20 meV. The model fades them out between 7 and 14 Å, and each sum is of the faded ones, though the chief couplings are given whole.", "Cooled in UppASD, the model ends in another collinear order, under 0.01 meV per spin below this order. That gain is 2.3% of the cooled state's energy. In that state the Eu–Eu pairs at 7.61 Å that are parallel in this order have a mean cosine of −1.00, and the Eu–Eu pairs at 8.24 Å that are parallel in this order have a mean cosine of −1.00.", "In a classical Monte Carlo (UppASD) the cooled state orders at 0.06 K, against 0.77 K in mean field. That state isn't the collinear order that was calculated. In one direction its order has next to no stiffness, since its layers or chains are hardly coupled or since couplings cancel, and a lone layer or chain of such spins never quite orders. So the Monte Carlo's figure is only an estimate: the temperature at which the order spreads across the finite sample that was simulated, or across one of its layers. Whether and where the real crystal orders would depend on its anisotropy and on quantum fluctuations, which are left out. The Curie–Weiss temperature is +0.75 K for these classical spins.", "In our tests this response put near neighbours' couplings up to about 4 meV too far in favour of the order that it started from. With couplings as weak as these, that can decide whether the order is stable, and raise its temperature and its magnons' energies and speeds.", "The remaining notes are on the crystal's structure and ground state.", "The crystal's relaxation moved far from the starting structure.", "Its Eu has a moment of about 6 μB, which marks it as trivalent, or nearly so. The real trivalent ion has no moment in its ground state, since its orbital moment, which is left out here, cancels its spin. r²SCAN+rVV10 also puts its one empty majority-spin 4f level at or just above the Fermi level, which closes any real gap or makes it far too narrow.", "The magnetic order is undecided, since the lowest states are too close to rank with confidence."]}, "run_times": {"this_property": ["r²SCAN+U single point (64 atoms, 36 k-points, spin-polarised, light settings): 30 s on 16 vCPUs (AMD EPYC).", "r²SCAN+U single point with exchange couplings (64 atoms, 40 k-points, spin-polarised): 20 min on 32 vCPUs (Intel Xeon).", "UppASD, classical Heisenberg Monte Carlo temperature scan with the model's ground state (2 spins and 40 couplings per cell, supercells of some thousands of spins): 25 s on 16 vCPUs (Intel Xeon).", "Together these used 11 vCPU-hours."]}}